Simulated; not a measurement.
{"formula": "YRuIrGe2", "space_group": "I-4m2", "property": "relaxed structure and formation energy", "method": {"name": "r²SCAN", "program": "dft", "known_error": "On alloys and other crystals with few anions or none in our tests, it missed measured formation enthalpies by 0.05 eV per atom and volumes by 1.5% on average. Its competing phases and elements may have used one too. Put on one zero, their energies agreed within 0.13 meV per atom in nine of ten, but about one magnetic run in fifty ended in another state."}, "notes": ["A learned potential took the relaxation's first steps, and DFT finished it. No distortion of lower symmetry was looked for, except any that an order of spins or orbitals brings, so the crystal may be unstable against one.", "The values with spin–orbit coupling rest on a further run, with no atom moved. All the others leave it out.", "The hull is built from a list of measured and predicted phases of these elements, in the same method. Most of those were relaxed by a learned potential and then loosely by DFT, which in a few left the potential's cell as it was.", "In our tests the cohesive energies of 22 transition metals missed by 0.4 eV per atom on average, and a compound carries its elements' errors in proportion.", "The states at the Fermi level are averaged over about 0.1 eV.", "Our list of phases has no other structure of this formula, so none was compared."], "structure": {"cell": {"a": 4.193, "c": 9.994}, "sites": [["Y", "2a", 0, 0, 0], ["Ru", "2c", 0, 0.5, 0.25], ["Ir", "2d", 0, 0.5, 0.75], ["Ge", "4e", 0, 0, 0.3739]], "relaxed_in": "r²SCAN", "before_relaxation": {"source": "a calculated one from the Alexandria database", "space_group": "I-4m2", "cell": {"a": 4.223, "c": 10.075}, "sites": [["Y", "2a", 0, 0, 0], ["Ru", "2c", 0, 0.5, 0.25], ["Ir", "2d", 0, 0.5, 0.75], ["Ge", "4e", 0, 0, 0.3743]]}}, "values": {"formation_energy_eV_per_atom": -0.804, "energy_above_hull_meV_per_atom": 0, "cohesive_energy_eV_per_atom": 5.86, "band_gap_eV": 0.0, "states_at_fermi_level_per_eV_per_atom": 0.33, "unenhanced_sommerfeld_coefficient_mJ_per_K2_per_mol_of_atoms": 0.78, "density_g_per_cm3": 9.97, "volume_Å3_per_atom": 17.57, "magnetic_order": "none", "formation_energy_with_spin_orbit_eV_per_atom": -0.795, "band_gap_with_spin_orbit_eV": 0.0, "states_at_fermi_level_with_spin_orbit_per_eV_per_atom": 0.34, "dimensions_of_bonding": 3, "is_polar": false, "nearest_neighbours_Å": {"Ir–Ge": 2.43, "Ru–Ge": 2.43, "Y–Ge": 3.22}, "neighbours": {"Y": "8 Ge at 3.22 Å, 4 Ru at 3.26 Å and 4 Ir at 3.26 Å [2 more Ge at 3.74 Å]", "Ru": "4 Ge at 2.43 Å, 4 Ir at 2.96 Å and 4 Y at 3.26 Å", "Ir": "4 Ge at 2.43 Å, 4 Ru at 2.96 Å and 4 Y at 3.26 Å", "Ge": "2 Ru at 2.43 Å, 2 Ir at 2.43 Å, 1 Ge at 2.52 Å and 4 Y at 3.22 Å [1 more Y at 3.74 Å]"}, "lowest_mixture_of_other_formulas": [{"formula": "Y2Ru3IrGe4", "space_group": "P-4m2", "share_of_atoms": 0.581, "formation_energy_eV_per_atom": -0.756, "structure_is_by_analogy": true}, {"formula": "Y4Ir7Ge6", "space_group": "Im-3m", "share_of_atoms": 0.329, "formation_energy_eV_per_atom": -0.942, "structure_is_by_analogy": true}, {"formula": "Ru2Ge3", "space_group": "Pbcn", "share_of_atoms": 0.065, "formation_energy_eV_per_atom": -0.326, "structure_is_from": "the Materials Project"}, {"formula": "YIrGe2", "space_group": "Immm", "share_of_atoms": 0.026, "formation_energy_eV_per_atom": -0.875, "structure_is_from": "the Materials Project"}], "energy_above_that_mixture_meV_per_atom": -11}, "notes_on_the_results": {"notes": ["The formation energy is relative to hcp Y (ferromagnetic in r²SCAN, unlike the real metal; the moments lower it by about 40 meV per atom), hcp Ru, fcc Ir and diamond Ge.", "The relaxed crystal is itself among the listed phases, one built by analogy with a form of LaRuIrGe₂.", "No lower state came from starting with parallel or opposed spins."]}, "run_times": {"relaxation_and_ground_state": ["The learned potential PET-MAD, first guess at the structure, which DFT may not use (5 atoms): 12 s on 4 vCPUs (AMD EPYC).", "r²SCAN single point, 11 runs: from 8 s (5 atoms, 432 k-points, light settings) to 37 s (10 atoms, 216 k-points, spin-polarised, light settings) on 4 vCPUs (AMD EPYC), summing to 2.7 min.", "r²SCAN single point (10 atoms, 256 k-points, spin-polarised, light settings): 19 s on 16 vCPUs (AMD EPYC).", "r²SCAN relaxation (5 atoms, 512 k-points, 6 steps): 22 s on 4 vCPUs (AMD EPYC).", "r²SCAN single point with band energies (5 atoms, 512 k-points, bands at 210 k-points): 20 s on 4 vCPUs (AMD EPYC).", "r²SCAN single point with density of states (5 atoms, 243 k-points, 1,944-point k-mesh for the density of states): 15 s on 4 vCPUs (AMD EPYC).", "r²SCAN+SOC single point with density of states (5 atoms, 243 k-points, 1,944-point k-mesh for the density of states): 15 s on 16 vCPUs (AMD EPYC).", "Together these used 25 vCPU-minutes."]}}